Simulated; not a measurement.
{"film": "Ru", "face": "Ru(0001)", "precursor": "RuF5", "co_reactants": ["SiH4"], "about": "A calculated cycle of thermal atomic layer deposition (ALD), in growth on one face of the film itself, so it says nothing of nucleation on another material. Its values are calculated, and use a measurement only where they say so. The precursor and the process may never have been tried, and volatility wasn't calculated. * marks an adsorbed species, (g) a gas and (s) a solid. Formulas show which atoms are joined, and no multiple bonds.", "caveat": "In rev-vdW-DF2's tests of this slab with Cl, CO and an adatom, a finer k-mesh than the energies' moved an energy of adsorption by up to 0.01 eV (0.5%), a wider cell (where the site was the same) by 0.01 eV (0.6%), and more held layers by 0.07 eV (3.3%), where the percentages are of those energies' mean size.", "series": ["Thermal ALD on Ru(0001) with SiH4, in which the metal's precursor changes", "Thermal ALD on Ru(0001) from RuF5, in which the co-reactant changes", "Thermal ALD from RuF5 and SiH4, in which the film or its face changes"], "conditions": "Single RuF5 units are in equilibrium with larger molecules, which are taken to land as such units with no barrier. ", "method": {"slab": "The slab was cut from the crystal at rev-vdW-DF2's lattice (a = 2.711, c = 4.276 Å), and is 6.4 Å thick, with its lowest 50% of atoms held.", "dft": "Plane-wave PAW DFT in our DFT code. Each adsorbed fragment and each step was calculated alone on a slab about 11 to 14 Å wide. Learned potentials proposed poses and paths, and rev-vdW-DF2 gave the structures and the adsorbates' harmonic vibrations. r²SCAN+rVV10, optB88-vdW and RPBE are single points on those. optB88-vdW is close kin to rev-vdW-DF2, so their agreement shows little. RPBE has no dispersion, and can leave a molecule unbound on those structures, which acts as a false barrier to its landing, so its kinetics means little for bulky precursors.", "network": "The steps were listed by rule: the loss of each ligand, the scissions of small fragments, chosen transfers of H and of ligands, and the ways to volatile products. A step outside that list may be faster. A metal complex or silane that any of our cycles doses is taken only in the pose in which it lands, even where a step makes it on the face. Some have a form that is lower by 0.2 to about 2 eV, so such a step can be far too slow.", "rates": "Harmonic transition-state theory, on the adsorbates' own modes less a saddle's lowest, with those under 50 cm⁻¹ raised to that, and ideal gases with their full entropy. There's no tunnelling, and equivalent paths count once. Diffusion and a molecule's landing in its adsorbed state are assumed to have no barrier. An atom joins or leaves a solid, with no barrier, as a bare adatom. On a flat face a lone one usually lies well above the solid, so the last ligand may leave more easily at a real step or island. A metal atom can also do so with one of the face's O, as at a kink, and in a further run with one halogen. Either can give etching, which may or may not be real. Where DFT's layers of a compound film's own elements, or of Al or Zn, gather into islands, atoms also pass straight between those and the solids, which can speed etching as well as growth, though a step's values are a lone adatom's. Other atoms first have to leave theirs.", "simulation": "Our own mean-field rate equations, with 15 sites a nm² and nothing fitted to measurements, ran from the clean face for up to 100 cycles. Residues can go on building up for thousands, so even a growth that isn't marked as still changing may later fall, or stop. By-products never return, one with a metal, Si or B but no C or H leaves no faster than its vapour pressure in that functional allows (where it isn't also a reactant, and the calculated solids and 100 Pa of O2 can make it up; RPBE's is often many powers of ten above the others', and can give false etching), and the face keeps its structure. In a cycle, residues stay on top and block the face, and a solid that their chemical potentials favour is only noted. The precursor was also run by itself, on the steps that all its cycles on this face share, and once more with its metal's carbides, nitrides, oxides and phosphides free to grow and one atomic layer of the film within reach. Any carbon of its own can also become graphite, with no barrier, in a third such run, and in no other. In those three its own O, and its N except on a nitride, are crowded as its other fragments are. No other solid has a surface of its own, so the model can miss the growth of an oxide that ends a real window. The cycles ended sooner only where they repeated exactly, or were very slow to integrate. Any others are marked as still changing if their deposit varied by over 5% plus 0.005 atoms a nm² in the last 30, unless they swing. A swing's mean can depend on the time steps. Si or B that nothing takes up stays adsorbed, so its dose limits itself by assumption. Bare foreign adatoms that are under 1e-20 a site name no solid, unless the face also holds islands of them, or bare carbon chains. A gas whose solids weren't calculated is assumed to have another halide's vapour pressure: RuF3 takes RhF3's and RuF4 takes RhF4's. In rev-vdW-DF2 at 300 °C, 37 pairs of one metal's like chlorides, bromides and iodides, of which at least one was under 100 Pa, differed by a mean 0.8 powers of ten (6% of the free energy of vaporisation), and Mo's and Rh's fluorides by up to 4.", "crowding": "A fragment's binding weakens as in DFT's layers of it, or of one with the same two or more atoms other than H, and steeply beyond the densest, which a small cell can make too sharp for a large ligand. Any other, and NH3, is raised by the layer's spreading pressure times its van der Waals footprint, and if it's volatile by at most its binding. Any attraction in DFT's layers is left out, unless single atoms gather into islands. A gas with a calculated vapour pressure counts as volatile above 1e-4 Pa, a sharp switch that can itself start or stop the growth. Only this cycle's own layers lend their curves, so another cycle on this face may crowd the same fragment differently. A molecule that may lie on top of the layer takes almost no room, so one that evaporates slowly can pile up past a layer. A metal complex's saddle is raised as its reactants are, and any other by the mean of its two sides. There are no hydrogen bonds between unlike species, so NH3 and H2O are hindered too much. In 5678 of our rev-vdW-DF2 calculations of a fragment or a saddle in a layer of another, made after this rule was chosen, the mean rise was 0.52 eV, and 0.80 eV by this rule, whose mean error was 0.50 eV (77% of the rises' mean size). 40% of those layers were of O, CO, Cl or F, and 75% on pure metals. A full layer can jam, since a step's products need their whole size in it, which can give a false lack of growth. Growth can be very sensitive to those sizes: making one residue 7% smaller cut one cycle's a hundredfold, and giving fragments that differ only in H their own sizes, in place of one, moved some onsets by over 200 K, in several functionals alike. The model also assumes that H crowds only H, that bare metal atoms crowd only each other, that a co-reactant's own O, N, halogen, Si, B, Al or Zn species crowd only each other (but for O beside a halide or oxide precursor), and that all the rest crowd each other. In DFT's layers those groups do crowd each other. The assumption stands in for a real layer's defects and for reactions on top of it, so the groups' amounts can add up to more than a real face holds. One further run has a single group."}, "checks_against_measurements": ["This model missed our pass mark against published processes (70% of each outcome right, and temperatures within 50 K, better than guessing their median and 75% in order). So did an earlier version, whose cases guided its changes. It ran at its own doses, on flat faces, and is fitted to no case, but wasn't built blind to any. Growth counted, self-limited or not, at any temperature that the paper tried, unless one foreign solid stayed favoured. The figures are rev-vdW-DF2's. Its new cases are too few for a pass. Of 6 processes that grew the metal, it grew it in 3, but all of those are just old cases with one more dose. In 6 that grew an oxide or a nitride, it grew no metal, but nothing else either. For 7 precursors, its temperatures of decomposition were a mean 219 K from the published ones (42% of the absolute temperature; +162 K with its sign), or 120 K (23%; +40 K) if their carbon can become graphite, against 85 K for guessing their median. Many of the published ones are only upper bounds, and one is disputed. On the old cases, which are no test of the changes, it grew the metal in 19 of the 24 that did (RPBE in 4, and rev-vdW-DF2 in 2 if every adsorbate crowds every other), and wrongly in 3 of the 11 that didn't. It was off by 78 K (16%; +58 K) in 18 lowest reported temperatures of growth, against 47 K for guessing, and by 267 K (50%; +255 K) in 8 of decomposition, or 126 K (24%; +37 K) with graphite, against 86 K. Temperatures outside 50 to 650 °C count as those ends, and without graphite 9 of the 15 precursors didn't decompose below 650 °C. Most of the processes that grew the metal burn the ligands of Ru, Rh or Ir, and none confirms the model's growth from a chloride, or of a silicide or an aluminide.", "Against the tabulated enthalpies of 26 whole reactions of 12 precursors (halides, carbonyls and RuO₄), for each molecule of precursor, the mean absolute error was 1.57 eV (47% of the mean size) in rev-vdW-DF2, 1.59 (47%) in r²SCAN+rVV10, 1.94 (57%) in optB88-vdW and 1.76 (52%) in RPBE. Every one was too far uphill in every method, so the methods' spread doesn't show this error. VASP repeated three of them in all but RPBE, and was a further 0.05 to 0.36 eV uphill (2% to 13% of the error). In rev-vdW-DF2, 93 differences between them of over 0.3 eV (5.1 on average) were 15% off, and 95% had the right sign. So rev-vdW-DF2 missed our pass mark (0.5 eV and 15%). For 3 that burn two precursors' ligands, the mean absolute error was 5.53 eV (8.9% of the mean size) in rev-vdW-DF2, 4.46 (7.1%) in r²SCAN+rVV10, 5.67 (9.1%) in optB88-vdW and 4.88 (7.8%) in RPBE. So rev-vdW-DF2 missed our pass mark (the same).", "Against 15 barriers of small molecules on Ru, Rh, Ir and NiAl, derived from measurements (three are those of functionals that match molecular beams, one of them RPBE), the mean absolute error was 0.41 eV (46% of the mean size) in rev-vdW-DF2, 0.50 (55%) in r²SCAN+rVV10, 0.35 (39%) in optB88-vdW and 0.16 (18%) in RPBE. On average rev-vdW-DF2 put the 7 from the gas 0.56 eV (77%) too low, the 5 splittings on the surface 0.29 eV (31%) too low and the 3 recombinations 0.28 eV (22%) too high. In rev-vdW-DF2, 29 differences between them of over 0.2 eV (0.87 on average) were 58% off, and 86% had the right sign. So rev-vdW-DF2 missed our pass mark (0.2 eV and 25%, with differences under 50% off and 85% right in sign). RPBE met it. Trends between faces are barely tested. No measured case had a halogen, a precursor or a large ligand, or was on Mo or a silicide.", "Against 9 binding energies of H, O and small molecules on Ru, Rh and Ir, derived from measurements, the mean absolute error was 0.33 eV (29% of the mean size) in rev-vdW-DF2, 0.49 (43%) in r²SCAN+rVV10, 0.33 (29%) in optB88-vdW and 0.29 (25%) in RPBE. In rev-vdW-DF2, all of them were too strong. RPBE's error is mostly that of NH₃ and two alkanes, which it binds too weakly or not at all. So rev-vdW-DF2 missed our pass mark (0.2 eV and 25%, with differences under 50% off and 85% right in sign). Trends between faces are barely tested. No measured case had a halogen, a precursor or a large ligand, or was on Mo or a compound."], "this_network": {"fragments": 26, "steps": {"with a saddle": 24, "with no saddle on their lowest proposed path": 4, "with an estimated top": 4, "dropped, since a fragment of theirs falls apart by itself": 3}, "layers": 6}, "how_steps_are_given": "All are for the bare face, and count from reactants that lie apart, so crowding changes them. A rate is the constant times each reactant's coverage, and a landing's is for one site at its dose's pressure. The lists of fastest steps rank only scissions, chosen transfers and desorption, and not additions or most other reverse steps, which may be faster.", "cycle": {"simulation": "rev-vdW-DF2's at 250 °C", "outcome": "self-limited growth", "its last cycle's balance for each Ru atom, to two figures, without traces but with side reactions, which an endless supply of gas can make huge": "7.4 [RuF5]2(g) + 0.83 RuF5(g) + 5.9 SiH4(g) → Ru(s) + 15 RuF4(g) + 3.6 SiF4(g) + 0.5 SiHF3(g) + 1.8 SiF2(g) + 12 H2(g) + 0.2 HF(g)", "doubt": "On a real face they may stay, or react in another way.", "route": "One closed route along that cycle's net flows, for one unit of Ru. Others run beside it, so its net reaction needn't be the balance.", "net": {"reaction": "1/2 [RuF5]2(g) + 5/4 SiH4(g) → Ru(s) + 5/4 SiF4(g) + 5/2 H2(g)", "electronic energy, and free energy at 200, 300 and 400 °C with each gas at 1 bar, in eV": {"rev-vdW-DF2": [-9.91, -11.03, -11.25, -11.46], "r²SCAN+rVV10": [-9.88, -11.0, -11.21, -11.43], "optB88-vdW": [-9.75, -10.87, -11.09, -11.3], "RPBE": [-9.33, -10.45, -10.66, -10.88]}, "by_other_methods": {"about": "Enthalpy at 298 K, partly from measurement. The gases and the solid's free atoms are in each method, in Gaussians, with rev-vdW-DF2's vibrations. It has no spin–orbit coupling, whose lowering of a heavy atom would put deposition further downhill. No rate or simulation uses it. Against the tabulated enthalpies of 12 reductions of gaseous halides and oxides by H₂, the mean absolute error was 0.46 eV (20% of the mean size) in ωB97M-V, 0.55 (23%) in ωB97M(2) and 0.35 (15%) in CCSD(T). So ωB97M-V missed our pass mark (0.5 eV and 15%). On the 26 reactions by which the slabs' methods were checked, the mean absolute error was 0.72 eV (21% of the mean size) in ωB97M-V, 0.85 (25%) in ωB97M(2) and 0.32 (9.4%) in CCSD(T). On the 3 that burn ligands, the mean absolute error was 1.68 eV (2.7% of the mean size) in ωB97M-V, 1.68 (2.7%) in ωB97M(2) and 0.32 (2.1%) in CCSD(T) (on the 1 that gave a value). No scored case had Rh or Ir.", "enthalpy_at_25_°C_eV": {"ωB97M-V": -11.55, "ωB97M(2)": -11.17}}}, "doses": [{"dose": "RuF5", "sum": "1/2 [RuF5]2(g) + 5/4 Si* → Ru(s) + 5/4 SiF4(g)", "steps": [{"step": "[RuF5]2(g) → 2 RuF5*", "times": "1/2", "rev-vdW-DF2": [-7.02, 0.0, 3.6, 3.3, 1.7], "r²SCAN+rVV10": [-7.65, 0.0, 3.6, 3.6, 3.3], "optB88-vdW": [-7.11, 0.0, 3.6, 3.4, 2.2], "RPBE": [-4.4, 0.0, 0.9, -1.3, -2.8]}, {"step": "RuF5* → RuF4* + F*", "rev-vdW-DF2": [-0.36, 0.29, 10.3, 10.8, 11.2], "r²SCAN+rVV10": [-0.39, 0.39, 9.1, 9.9, 10.4], "optB88-vdW": [-0.43, 0.28, 10.4, 10.9, 11.2], "RPBE": [-0.24, 0.26, 10.6, 11.0, 11.4], "bonds_at_the_saddle": "Ru–F 2.68 Å", "log10_prefactor": 13.3}, {"step": "RuF4* → RuF3* + F*", "rev-vdW-DF2": [-0.51, 0.17, 10.8, 11.1, 11.4], "r²SCAN+rVV10": [-0.37, 0.31, 9.4, 9.9, 10.3], "optB88-vdW": [-0.41, 0.25, 10.0, 10.4, 10.8], "RPBE": [-0.64, 0.02, 12.4, 12.4, 12.5], "bonds_at_the_saddle": "Ru–F 2.14 Å", "log10_prefactor": 12.6}, {"step": "RuF3* → RuF2* + F*", "rev-vdW-DF2": [0.01, 0.43, 8.9, 9.7, 10.3], "r²SCAN+rVV10": [0.03, 0.49, 8.4, 9.3, 9.9], "optB88-vdW": [0.03, 0.44, 8.9, 9.7, 10.2], "RPBE": [-0.04, 0.34, 10.0, 10.6, 11.0], "bonds_at_the_saddle": "Ru–F 2.99 Å", "log10_prefactor": 13.6}, {"step": "RuF2* → RuF* + F*", "rev-vdW-DF2": [-0.41, 0.16, 11.4, 11.7, 11.9], "r²SCAN+rVV10": [-0.42, 0.18, 11.1, 11.5, 11.7], "optB88-vdW": [-0.41, 0.15, 11.5, 11.7, 11.9], "RPBE": [-0.38, 0.15, 11.5, 11.8, 12.0], "bonds_at_the_saddle": "Ru–F 2.54 Å", "log10_prefactor": 13.1}, {"step": "RuF* → Ru* + F*", "rev-vdW-DF2": [0.7, 1.0, 4.5], "r²SCAN+rVV10": [0.65, 1.5, 3.4, 4.8], "optB88-vdW": [0.68, 1.09, 1.3, 3.3, 4.7], "RPBE": [0.92, -0.8, 1.6, 3.2], "bonds_at_the_saddle": "Ru–F 2.66 Å", "log10_prefactor": 12.9}, {"step": "Si* + F* → SiF*", "times": "5/4", "rev-vdW-DF2": [-1.26, 0.46, 8.2, 9.0, 9.6], "r²SCAN+rVV10": [-1.24, 0.57, 7.0, 8.0, 8.8], "optB88-vdW": [-1.24, 0.45, 8.2, 9.1, 9.7], "RPBE": [-1.46, 0.41, 8.7, 9.4, 10.0], "bonds_at_the_saddle": "F–Si 2.56 Å", "log10_prefactor": 13.1}, {"step": "SiF* + F* → SiF2*", "times": "5/4", "rev-vdW-DF2": [-0.57, 0.42, 8.4, 9.2, 9.7], "r²SCAN+rVV10": [-0.52, 0.55, 7.0, 8.0, 8.7], "optB88-vdW": [-0.61, 0.4, 8.6, 9.3, 9.9], "RPBE": [-0.71, 0.38, 8.8, 9.5, 10.0], "bonds_at_the_saddle": "F–Si 2.48 Å", "log10_prefactor": 12.8}, {"step": "SiF2* + F* → SiF3*", "times": "5/4", "rev-vdW-DF2": [-0.71, 0.38, 8.5, 9.2, 9.7], "r²SCAN+rVV10": [-0.77, 0.4, 8.3, 9.1, 9.6], "optB88-vdW": [-0.75, 0.37, 8.7, 9.4, 9.8], "RPBE": [-0.73, 0.38, 8.5, 9.3, 9.8], "bonds_at_the_saddle": "Si–F 2.45 Å", "log10_prefactor": 12.6}, {"step": "SiF3* + F* → SiF4*", "times": "5/4", "note": "Its top is the highest of several saddles.", "rev-vdW-DF2": [-0.02, 0.61, 5.7, 6.9, 7.7], "r²SCAN+rVV10": [0.14, 0.67, 5.1, 6.4, 7.3], "optB88-vdW": [-0.09, 0.58, 6.1, 7.2, 8.0], "RPBE": [-0.51, 0.5, 6.9, 7.8, 8.5], "bonds_at_the_saddle": "Si–F 1.67 Å", "log10_prefactor": 12.3}, {"step": "SiF4* → SiF4(g)", "times": "5/4", "rev-vdW-DF2": [0.21, 0.21, 13.0, 13.1, 13.1], "r²SCAN+rVV10": [0.33, 0.33, 11.7, 12.1, 12.4], "optB88-vdW": [0.3, 0.3, 12.2, 12.5, 12.7], "RPBE": [-0.13, 0.0, 13.0, 13.1, 13.1], "log10_prefactor": 14.9}, {"step": "Ru* → Ru(s)", "reaction_energy_eV": {"rev-vdW-DF2": -1.34, "r²SCAN+rVV10": -1.37, "optB88-vdW": -1.26, "RPBE": -1.24}}]}, {"dose": "SiH4", "sum": "5/4 SiH4(g) → 5/2 H2(g) + 5/4 Si*", "steps": [{"step": "SiH4(g) → SiH2* + 2 H*", "times": "5/4", "note": "No minimum was found for SiH4*, whose pieces stand for it.", "rev-vdW-DF2": [-3.37, 0.0, 5.2, 5.1, 5.1], "r²SCAN+rVV10": [-3.84, 0.0, 5.2, 5.1, 5.1], "optB88-vdW": [-3.06, 0.0, 5.2, 5.1, 5.1], "RPBE": [-2.54, 0.0, 5.2, 5.1, 5.1]}, {"step": "SiH2* → SiH* + H*", "times": "5/4", "rev-vdW-DF2": [-0.13, 0.01, 13.0, 13.1, 13.1], "r²SCAN+rVV10": [-0.11, 0.02, 13.0, 13.1, 13.1], "optB88-vdW": [-0.11, 0.02, 13.0, 13.1, 13.1], "RPBE": [-0.09, 0.03, 13.0, 13.1, 13.1], "bonds_at_the_saddle": "Si–H 2.31 Å"}, {"step": "SiH* → Si* + H*", "times": "5/4", "rev-vdW-DF2": [-0.24, 0.1, 12.5, 12.6, 12.7], "r²SCAN+rVV10": [-0.25, 0.11, 12.4, 12.5, 12.6], "optB88-vdW": [-0.18, 0.14, 12.0, 12.2, 12.4], "RPBE": [-0.11, 0.19, 11.5, 11.8, 12.0], "bonds_at_the_saddle": "Si–H 2.09 Å", "log10_prefactor": 13.5}, {"step": "2 H* → H2*, with no saddle by assumption", "times": "5/2", "note": "Many starts of H2* fell apart as they relaxed on the learned potential PET-MAD, so the simulation lets it split and rejoin with no saddle, beside any path that has one. DFT didn't test that.", "reaction_energy_eV": {"rev-vdW-DF2": 0.71, "r²SCAN+rVV10": 0.77, "optB88-vdW": 0.67, "RPBE": 0.66}}, {"step": "H2* → H2(g)", "times": "5/2", "rev-vdW-DF2": [0.52, 0.52, 9.1, 9.9, 10.5], "r²SCAN+rVV10": [0.69, 0.69, 7.3, 8.5, 9.3], "optB88-vdW": [0.44, 0.44, 9.9, 10.6, 11.1], "RPBE": [0.28, 0.28, 11.6, 12.0, 12.3], "log10_prefactor": 14.5}]}]}, "competing_reactions": {"fastest_steps_of_each_reactant_and_ligand": {"RuF5*": [{"step": "RuF5* → RuF4* + F*", "values": "as above"}, {"step": "RuF5* + Si* → RuF4* + SiF*", "rev-vdW-DF2": [-1.61, 0.45, 8.4, 9.2, 9.8], "r²SCAN+rVV10": [-1.63, 0.66, 6.1, 7.3, 8.2], "optB88-vdW": [-1.66, 0.43, 8.6, 9.4, 10.0], "RPBE": [-1.71, 0.47, 8.2, 9.0, 9.6], "bonds_at_the_saddle": "Ru–F 2.06 Å, F–Si 2.18 Å"}, {"step": "RuF5* + SiH3* → RuF4* + SiHF* + 2 H*", "note": "In DFT further bonds parted beyond its top. No minimum was found for SiH3F*, whose pieces stand for it.", "rev-vdW-DF2": [-1.78, 0.87, 3.0, 4.6, 5.8], "r²SCAN+rVV10": [-1.78, 1.02, 1.4, 3.3, 4.6], "optB88-vdW": [-1.76, 0.8, 3.7, 5.2, 6.2], "RPBE": [-1.71, 1.15, -0.1, 2.1, 3.6], "bonds_at_the_saddle": "Ru–F 1.91 Å, F–Si 2.40 Å", "log10_prefactor": 12.2}, {"step": "RuF5* → RuF5(g)", "rev-vdW-DF2": [4.43, 4.43, -28.2, -20.2, -14.5], "r²SCAN+rVV10": [4.91, 4.91, -33.4, -24.4, -18.1], "optB88-vdW": [4.51, 4.51, -29.1, -20.9, -15.2], "RPBE": [2.82, 2.82, -11.1, -6.0, -2.5], "log10_prefactor": 18.8}]}, "the_precursor_alone": {"gases_given_off_less_taken_up_per_nm2": {"RuF5(g)": -12, "RuF4(g)": 12, "[RuF5]2(g)": -0.2}, "left_on_each_nm2": {"F*": 15}, "doubt": "On a real face they may stay, or react in another way.", "one_of_its_routes": "RuF5(g) → RuF4(g) + F*", "steps": [{"step": "RuF5(g) → RuF5*", "rev-vdW-DF2": [-4.43, 0.0, 1.9, 3.3, 3.7], "r²SCAN+rVV10": [-4.91, 0.0, 0.1, 2.0, 3.2], "optB88-vdW": [-4.51, 0.0, 1.5, 3.7], "RPBE": [-2.82, 0.0, 3.8, 3.7, 3.7]}, {"step": "RuF5* → RuF4* + F*", "values": "as above"}, {"step": "RuF4* → RuF4(g)", "rev-vdW-DF2": [4.07, 4.07, -24.4, -17.0, -11.8], "r²SCAN+rVV10": [4.28, 4.28, -26.6, -18.8, -13.4], "optB88-vdW": [4.19, 4.19, -25.6, -18.0, -12.7], "RPBE": [2.42, 2.42, -6.8, -2.5, 0.6], "log10_prefactor": 18.8}]}, "by_thermodynamics": {"RuF5": "none", "SiH4": {"reaction": "Ru(s) + SiH4(g) → RuSi(s) + 2 H2(g)", "electronic energy, and free energy at 200, 300 and 400 °C with each gas at 1 bar, in eV": {"rev-vdW-DF2": [-1.39, -1.91, -2.01, -2.11], "r²SCAN+rVV10": [-1.5, -2.02, -2.12, -2.22], "optB88-vdW": [-1.15, -1.67, -1.76, -1.87], "RPBE": [-1.21, -1.73, -1.83, -1.93]}}}}, "simulated_growth": {"about": "Simulated every 25 °C. Growth is the metal's atoms a nm² in the last cycle, and counts from 0.15. That deposit may then still be changing, by tenfold or more. What one reactant deposits otherwise is named at about that share, and etching is a net loss of the metal. Such rates assume an endless supply of gas. Self-limited growth needn't be saturated, since the cycle may clear the residues that stop a reactant by itself. A window is where growth is self-limited, the metal's share of the deposit is within 9 at.% of the film's, the precursor doesn't go on depositing with its residues, and no foreign solid is named. One is named only if it's favoured at the end of every dose (in unlimited growth, of the precursor's), among the elements and the incomplete set of compounds, nearly all binary, that were calculated. The face also has to hold over one atom a nm² of each of its foreign elements, even if only in whole ligands, so a solid may be favoured within a window too. Of several, the one that gains most for each of its atoms is named, though another may be more stable. Where the cycles swing, and no solid passes that test in all of them, one that passes it in over half of them is named. All four functionals put every checked deposition from a halide, a carbonyl or RuO4 too far uphill, by about half of its enthalpy's mean size, so a lack of growth, or etching, may be false even where they agree.", "doubt": "That rate is an upper bound, and the pressure can be several powers of ten off, so any etching, onset or end of growth there is unsure.", "rev-vdW-DF2": {"outcomes": {"50 to 75 °C": "no growth of Ru, with solid Ru2Si3 favoured", "100 to 650 °C": "self-limited growth"}, "°C": [150, 350], "Ru from the precursor alone": [0, 0, 0, 0, 0, 0, 0], "where_the_layer_swings_from_cycle_to_cycle_so_that_the_last_ones'_mean_is_given": "100 °C"}, "r²SCAN+rVV10": {"outcomes": {"50 °C": "no growth of Ru, with solid RuSi favoured", "75 °C": "self-limited growth, with solid RuSi favoured", "100 to 650 °C": "self-limited growth"}, "°C": [150, 350], "Ru from the precursor alone": [0, 0, 0, 0, 0, 0, 0], "where_the_layer_swings_from_cycle_to_cycle_so_that_the_last_ones'_mean_is_given": "75 °C", "at_50_°C_where_the_cycles_give_no_growth": {"most_limiting_step": "RuF* → Ru* + F*, in the dose and purge of SiH4. Made ten times faster both ways, it raises the growth a few cycles later from 0.018 to 0.17, the most of 11 tried that pile up no residue. It makes a bare adatom, which real growth may not need."}}, "optB88-vdW": {"outcomes": {"50 °C": "no growth of Ru, with solid Ru2Si3 favoured", "75 °C": "self-limited growth, with solid Ru2Si3 favoured", "100 to 650 °C": "self-limited growth"}, "°C": [150, 350], "Ru in a cycle": [9.9], "Ru from the precursor alone": [0, 0, 0, 0, 0, 0, 0], "where_the_layer_swings_from_cycle_to_cycle_so_that_the_last_ones'_mean_is_given": "75 °C"}, "RPBE": {"outcomes": {"50 °C": "no growth of Ru, with solid Ru2Si3 favoured", "75 to 125 °C": "no growth of Ru, with solid RuSi favoured", "150 °C": "self-limited growth, with solid RuSi favoured", "175 to 550 °C": "self-limited growth", "575 to 650 °C": "etching"}, "°C": [150, 350], "Ru in a cycle": [0], "Ru from the precursor alone": [0, 0, 0, 0, 0, 0, 0], "where_the_layer_swings_from_cycle_to_cycle_so_that_the_last_ones'_mean_is_given": "100 °C", "at_125_°C_where_the_cycles_give_no_growth": {"most_limiting_step": "RuF* → Ru* + F*, in the dose and purge of SiH4. Made ten times faster both ways, it raises the growth a few cycles later from 0.05 to 0.48, the most of 18 tried that pile up no residue. It makes a bare adatom, which real growth may not need."}}, "rev-vdW-DF2, if every adsorbate crowds every other": {"50 °C": "no growth of Ru, with solid Ru2Si3 favoured", "75 to 100 °C": "no growth of Ru", "125 °C": "self-limited growth", "150 to 225 °C": "no growth of Ru, with solid Ru2Si3 favoured", "250 to 550 °C": "no growth of Ru", "575 to 650 °C": "no growth of Ru, with solid Ru2Si3 favoured"}, "rev-vdW-DF2, if a metal atom can join or leave the film with one halogen, as at a kink": {"50 to 400 °C": "self-limited growth", "425 to 650 °C": "etching"}}, "one_simulated_cycle": {"about": "Only the largest amounts are given.", "doses": [{"dose": "RuF5", "gases_given_off_less_taken_up": {"RuF4(g)": 48, "[RuF5]2(g)": -24, "[RuF5]3(g)": -0.067}, "left_after_its_purge": {"F*": 14}}, {"dose": "SiH4", "gases_given_off_less_taken_up": {"H2(g)": 38, "SiH4(g)": -20, "SiF4(g)": 2.1, "SiHF3(g)": 1.6, "HF(g)": 0.65, "SiH2F2(g)": 0.099, "SiF2(g)": 0.0064}, "left_after_its_purge": {"Si*": 16, "SiF*": 0.25}}]}, "simulated_window_up_to_400_°C": {"rev-vdW-DF2, if a metal atom can join or leave the film with one halogen, as at a kink": "50 to 400 °C", "solids_within_a_cycle": "The model keeps such atoms on top, for another dose to remove, so a real film may be less pure, or that solid."}}